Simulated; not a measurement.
{"fragment": "chain-C6", "formula": "C6", "abbreviations": {"chain-C6": "a chain of bare carbon atoms, C6"}, "face": "RhAl(110)", "about": "Part of a survey of atoms and small clusters of C, B, Si and P, some with N or O, which a precursor or co-reactant might leave in the thermal atomic layer deposition of RhAl on itself. The slab was cut from the crystal at rev-vdW-DF2's lattice (a = 2.990 Å), and is 6.4 Å thick, with its lowest 50% of atoms held and Al and Rh outermost. In rev-vdW-DF2 it had the lowest surface energy of 8 endings of 5 low-index faces that aren't polar, each in its smallest cell, at chemical potentials midway between those of the film's equilibria with its two neighbouring solids. In rev-vdW-DF2's tests of this slab with Cl, CO and an adatom, a finer k-mesh than the energies' moved an energy of adsorption by up to 0.04 eV (2.3%), a wider cell (where the site was the same) by 0.009 eV (0.5%), and more held layers by 0.06 eV (3.7%), where the percentages are of those energies' mean size.", "method": "Plane-wave PAW DFT. rev-vdW-DF2 made the structures and vibrations, from starts that learned potentials proposed, and r²SCAN+rVV10, optB88-vdW and RPBE are single points on those structures. optB88-vdW is close kin to rev-vdW-DF2, so their agreement shows little, and RPBE has no dispersion, so it binds large fragments too weakly. A star marks what is adsorbed. Each fragment is alone in its cell on a clean face, where a film that grows is crowded and rough. Energies are electronic, with no zero-point energy unless they say so. The slab is Al32Rh32, with its lowest 32 atoms held, in a cell of 1.01 nm² by 22.5 Å, with a dipole correction. Its k-mesh is 2×2 shifted for structures and 3×3 for energies, which are extrapolated from a Gaussian smearing of 0.2 eV. Each energy had a search for lower electronic states. rev-vdW-DF2's also tested for a magnet, and the other methods have spin only where it found one. Free molecules and solids were relaxed in rev-vdW-DF2 too, in cells and meshes of their own, and each method has one cutoff for them and the slab. Atoms count as bonded within 1.22 times the sum of their covalent radii plus 0.1 Å, and hollows of different stacking aren't told apart. Wavenumbers are with the slab held still, so by the reduced mass the stretch of a bond to one of its atoms is too low, by up to about half where that atom is much the lighter.", "search": "The learned potential PET-MAD relaxed 112 starts, which were made by docking it at random sites. It then tried 96 changes to the lowest. Another learned potential relaxed 144 more starts. DFT relaxed 5 of the proposed structures.", "known_errors": ["Against 9 binding energies of H, O and small molecules on Ru, Rh and Ir, derived from measurements, the mean absolute error was 0.33 eV (29% of the mean size) in rev-vdW-DF2, 0.49 (43%) in r²SCAN+rVV10, 0.33 (29%) in optB88-vdW and 0.29 (25%) in RPBE. In rev-vdW-DF2, all of them were too strong. RPBE's error is mostly that of NH₃ and two alkanes, which it binds too weakly or not at all. In rev-vdW-DF2, 7 differences between them of over 0.2 eV (0.61 on average) were 25% off, and 100% had the right sign. So rev-vdW-DF2 missed our pass mark (0.2 eV and 25%, with differences under 50% off and 85% right in sign). Trends between faces are barely tested. No measured case had a halogen, a precursor or a large ligand, or was on Mo or a compound.", "No measured case had B, Si, P, a bare cluster or a C–C scission, and the error in an energy of formation grows with each atom.", "A random 75 early fragments were searched again, about three times as hard and from another seed. In rev-vdW-DF2 that found a state over 0.1 eV lower (3% of a mean formation energy) in 6 of them, by at most 0.8 eV. The larger ones among them had had about 50 to 65 starts on PET-MAD, where later ones have 112."], "first_starts_that_became_something_else_on_PET-MAD": {"ring-C6*": 4, "cyclo[C(C)CCCC]*": 1, "cyclo[C(CC)CCC]*": 1}, "formation_energy_eV": {"reaction": "6 CH4(g) → chain-C6* + 12 H2(g)", "rev-vdW-DF2": 11.44, "r²SCAN+rVV10": 12.48, "optB88-vdW": 11.35, "RPBE": 13.13, "range": "1.78 eV, 15% of their mean size (1.13 eV without RPBE)", "signs": "agree"}, "formation_energy_per_atom_eV": {"rev-vdW-DF2": 1.91, "r²SCAN+rVV10": 2.08, "optB88-vdW": 1.89, "RPBE": 2.19}, "in_rev-vdW-DF2": {"bonded": "C to 1 Al and 2 Rh (×2); C to 2 Rh (×2)", "bonds_to_the_slab_Å": {"C1–Al(s)": [1.92], "C1–Rh(s)": [2.25, 2.25], "C2–Rh(s)": [2.48, 2.48], "C5–Rh(s)": [2.48, 2.48], "C6–Al(s)": [1.92], "C6–Rh(s)": [2.25, 2.25]}, "own_bonds_Å": {"C1–C2": 1.3, "C2–C3": 1.33, "C3–C4": 1.26, "C4–C5": 1.33, "C5–C6": 1.3}, "bader_charge_e": -2.03, "bader_charges_e": {"C1": -0.68, "C2": -0.29, "C3": -0.04, "C4": -0.04, "C5": -0.29, "C6": -0.68}, "work_function_eV": {"clean": 5.05, "with_it": 5.1}, "d_band_centre_of_the_bonded_atoms_when_clean_eV": -1.61, "largest_move_of_a_slab_atom_Å": 0.27, "wavenumbers_cm-1": "58 173 174 184 260 281 287 292 328 371 386 394 396 835 1180 1675 1868 1915", "poses_and_their_eV_above_it_on_the_structures_mesh": [["C to 1 Al and 2 Rh (×2); C to 2 Rh (×2)", 0.0], ["C to 1 Al and 2 Rh (×2); C to 1 Rh (×2)", 0.11], ["C to 1 Al and 2 Rh (×2); C to 1 Rh", 0.12], ["C to 1 Al and 2 Rh; C to 2 Al and 1 Rh", 0.46]], "structure_Å": "C1 0.00 0.00 1.34; C2 0.97 -0.69 1.87; C3 1.92 -1.36 2.52; C4 2.95 -2.09 2.52; C5 3.90 -2.76 1.87; C6 4.88 -3.45 1.34; Al(s) -1.21 0.85 0.12; Rh(s) -0.09 -1.69 -0.14; Rh(s) 1.57 0.64 -0.14; Rh(s) 4.96 -1.76 -0.14; Rh(s) 3.31 -4.10 -0.13; Al(s) 6.09 -4.31 0.12"}, "run_times": ["a search for a fragment's poses with the learned potential PET-MAD (70 atoms): 290 s on 16 vCPUs (Intel Xeon).", "relaxations with a learned potential, and not DFT (70 atoms): 24 s on one shared H100.", "rev-vdW-DF2 relaxation of a slab, 6 runs (64 to 70 atoms): 21 to 122 s each on 16 vCPUs (AMD EPYC, Intel Xeon).", "rev-vdW-DF2 single point on a slab, with a search for lower electronic states, 3 runs (64 to 70 atoms): 12 to 335 s each on 16 vCPUs (AMD EPYC, Intel Xeon).", "r²SCAN+rVV10 single point on a slab, with a search for lower electronic states, 2 runs (64 to 70 atoms): 55 to 266 s each on 16 vCPUs (AMD EPYC, Intel Xeon).", "optB88-vdW single point on a slab, with a search for lower electronic states, 2 runs (64 to 70 atoms): 19 to 42 s each on 16 vCPUs (AMD EPYC, Intel Xeon).", "RPBE single point on a slab, with a search for lower electronic states, 2 runs (64 to 70 atoms): 16 to 22 s each on 16 vCPUs (AMD EPYC).", "rev-vdW-DF2 force constants of an adsorbate by finite differences in the DFT code (70 atoms): 953 s on 16 vCPUs (Intel Xeon)."]}